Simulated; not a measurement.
{"formula": "Hf2TaMn3", "space_group": "P6_3/mmc", "property": "magnetocrystalline anisotropy and orbital moments", "method": {"name": "r²SCAN with spin–orbit coupling, in the projected form, by second variation, summed by tetrahedra, without the spins' canting", "program": "dft", "known_error": "On 20 ferromagnetic metals in our tests, given their measured structures and orders, it had the measured easy direction for 16 and the anisotropy constant within a factor of two for 10, but another order can reverse its sign. r²SCAN has no unique form for spins that can tilt. On 60 random magnets with small cells, in the DFT code but with smearing, older PAW data and coarser k-meshes, the spin–orbit part in its multicollinear form, which we trust less, differed from the projected form's by a median of 21%, and had the other sign for 6."}, "notes": ["With so heavy an element, second variation can be a third off a self-consistent result.", "The anisotropy is for 0 K, and includes the dipolar energy. We haven't tested the orbital moments against measurements.", "The remaining notes are on the crystal's structure and ground state.", "r²SCAN can give a metal moments that are too large, or that the real one lacks, and can choose the wrong order."], "caution": "The crystal's structure or ground state is in some doubt; see the notes after the results.", "structure": {"cell": {"a": 5.155, "c": 8.687}, "sites": [["Hf", "4f", "1/3", "2/3", 0.0666], ["Ta", "2a", 0, 0, 0], ["Mn", "6h", 0.8287, 0.6574, 0.25]], "relaxed_in": "r²SCAN", "starting_structure": "a calculated one, made by putting other elements into a structure from the Materials Project or the Crystallography Open Database and relaxing it with the learned potential PET-OMat"}, "values": {"anisotropy_constant_MJ_per_m3": 4.62, "anisotropy_energy_meV_per_magnetic_atom": 0.96, "easy_axis": "c", "hard_axis": "a", "direction_is_clear_of_the_k_point_error": true, "orbital_moments_μB": {"spins along c": {"Hf": -0.008, "Mn": -0.014}, "spins along [120]": {"Hf": -0.012, "Mn": -0.026}}}, "ground_state": {"method": "r²SCAN", "program": "dft", "energy_above_hull_meV_per_atom": 12, "magnetic_order": "antiferromagnetic"}, "notes_on_the_results": {"notes": ["In the calculated order, spins are opposed in 2/3 of the Mn–Mn pairs at 2.51 Å and in none at 2.65 Å. The real crystal's pattern can be another.", "Spin–orbit coupling is added to the collinear state by second variation. In r²SCAN the spin moments within atomic spheres are Hf ±0.07, Mn ±2.87 μB.", "The easiest direction is c. Spins along [120] cost 0.96 meV per magnetic atom more, and along a, the hardest, 1.29. The barrier between the first two is K = 4.62 MJ/m³, to within about 0.17 from the k-points and how they are summed. The order has less symmetry than the crystal, and this is for the domain whose spins are reversed by the shortest step along [110] and kept by that along a.", "In meV per magnetic atom, the energy along [120] less that along c is made of +1.02 from spin–orbit coupling in second variation with smearing, −0.07 from removing the smearing and +0.01 from the dipolar fields between the atoms (without a sample's shape). Half the change in each element's spin–orbit energy is Hf +0.38, Ta +0.36, Mn +0.24. That splits what two elements cause together equally between them, and would add up to the first part if second order were exact.", "Orbital moments are means over a site's atoms, projected on orthogonalised (Löwdin) atomic orbitals, in second variation, and positive where parallel to the atom's spin.", "The dipolar part is summed over the spin density of the run without spin–orbit coupling. It leaves out each atom's field on itself, taking an atom to be all the points that lie nearest to it.", "In its projected form, r²SCAN sees the spin density only along the direction that is being tested, so a tilt of the spins away from that direction has no exchange field. Symmetry lets the spins cant when they lie along some of these directions. The projected form leaves out the energy of that canting, which can exceed the whole anisotropy, and reverse its sign.", "The finest k-mesh has 864 points. The directions' energies are summed on it by tetrahedra, which have no smearing but converge more slowly with the k-mesh. The density, the spin and orbital moments and the elements' shares have a Gaussian smearing of 0.1 eV. The PAW data and the cutoff, of 528 eV, are the defaults of the DFT code.", "The remaining notes are on the crystal's structure and ground state.", "A non-collinear magnetic order, of which none was calculated, is likely to be lower.", "In its magnetic order, a distortion strains the crystal by up to 1.4% and shifts atoms by up to 0.04 Å, which is averaged out in the structure that is given."]}, "run_times": {"this_property": ["r²SCAN single point (24 atoms, 108 k-points, spin-polarised): 2.1 min on 16 vCPUs (Intel Xeon).", "NumPy and SciPy, dipolar sum over the spin density: 15 s on 16 vCPUs (Intel Xeon).", "r²SCAN single point with force-theorem magnetic anisotropy, continued from the converged state (24 atoms, 108 k-points, 864-point k-mesh for the non-self-consistent bands, spin-polarised): 18 min on 16 vCPUs (Intel Xeon).", "Together these used 5.3 vCPU-hours."]}}